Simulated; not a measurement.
{"formula": "Ag2In2SeS3", "space_group": "C2", "property": "Pockels effect", "method": {"name": "r²SCAN perturbation theory for χ⁽²⁾, the Raman tensors and the Born charges, and r²SCAN+rVV10 finite displacements for the vibrations at Γ, in a clamped cell at 0 K and at low optical frequency", "program": "The DFT code, with our own scripts for combining those by Veithen, Gonze and Ghosez's formula", "known_error": "The error of these figures isn't known, since our tests against measurement counted no such run."}, "notes": ["The remaining notes are on the crystal's structure and ground state.", "r²SCAN+rVV10 puts Cu's and Ag's filled d levels too high, so such a compound's gap is typically 0.6 to 1.1 eV too narrow, and can close."], "caution": "Some of these results are doubtful; see the notes after them.", "structure": {"cell": {"a": 12.827, "b": 5.879, "c": 5.974, "beta": 117.4}, "sites": [["Ag", "4c", 0.1346, 0, 0.8647], ["In", "4c", 0.1251, 0.4866, 0.377], ["Se", "2a", 0, 0.7459, 0], ["S", "2b", 0, 0.2502, 0.5], ["S", "4c", 0.2479, 0.2338, 0.2631]], "relaxed_in": "r²SCAN+rVV10", "starting_structure": "a calculated one from the Open Quantum Materials Database"}, "values": {"largest_r_pm_per_V": null, "largest_n3r_pm_per_V": null, "largest_n3r_over_the_permittivity_along_the_field_pm_per_V": null}, "ground_state": {"method": "r²SCAN+rVV10", "program": "dft", "energy_above_hull_meV_per_atom": 7, "magnetic_order": "none"}, "notes_on_the_results": {"notes": ["This run failed a check, so its figures are only in these notes, as calculated, and aren't given as values. In r²SCAN+rVV10 the least direct gap is only 0.69 eV, which is too small for us to rely on a response of third order.", "The electrons' response keeps r²SCAN's own gap, which is about 0.7 eV on its k-mesh, though a mesh can miss the band edges. The cell is clamped, as above its acoustic resonances, so the part that a piezoelectric strain adds is left out.", "r in pm/V, with its electrons' and its ions' parts in brackets, and x along a, y along b and z normal to both: r₃₂ = −2.85 (−1.26, −1.59), r₄₃ = −2.62 (−1.29, −1.33), r₄₁ = −2.61 (−1.04, −1.58), r₁₂ = +2.50 (+0.57, +1.93), r₆₃ = −2.19 (−1.05, −1.14), r₅₂ = −2.18 (−1.04, −1.14), and the other independent entries are smaller.", "The largest coefficient for any polarisation of the light and direction of the field is 4.19 pm/V, for light polarised at θ = 39° from z and φ = 68° from x, and a field at θ = 45° from z and φ = 53° from x. The clamped permittivity along that field is 10.2.", "Of that coefficient, taken as positive, the electrons give +2.00 pm/V and the ions +2.18. The ions' largest parts come from the vibrations at 201 cm⁻¹ (+1.24 pm/V, with its kinetic energy 41% on S, 31% on Se and 21% on In), 275 cm⁻¹ (+1.01 pm/V, with 88% on S and 11% on In) and 200 cm⁻¹ (−0.66 pm/V, with 55% on Se and 37% on In).", "The electrons' refractive index n at low frequency is 2.624 for light polarised at θ = 73° from z and φ = 180° from x; 2.646 along b; 2.673 at θ = 17° from z and φ = 0° from x (x lies along a, and z is normal to a and b). A field E changes the refractive index n by −n³rE/2.", "The product n³r reaches 79.2 pm/V, for about the same light and field as r.", "The ratio of n³r to the clamped permittivity along the field reaches 7.81 pm/V, for about the same light and field as r."]}, "run_times": {"this_property": ["r²SCAN DFPT Raman tensors and χ⁽²⁾ with their ground state (8 atoms, 4×4×4 k-mesh, 7×7×7 k-mesh for the density and further k-points of its own for the field's response): 4.7 min on 16 vCPUs (AMD EPYC).", "r²SCAN+rVV10 finite-difference Γ-point phonons with their ground state (8 atoms, 200 k-points): 2.3 min on 16 vCPUs (AMD EPYC).", "r²SCAN DFPT permittivity and Born charges with their ground state (8 atoms, 200 k-points, further k-points of its own for the field's response): 87 s on 16 vCPUs (AMD EPYC).", "Together these used 2.2 vCPU-hours."]}}